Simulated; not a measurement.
{"formula": "Cs3SrPu2O9", "space_group": "Cm", "property": "refractive index and optical absorption", "method": {"name": "r²SCAN by independent particles, moved to HSE06's gap, without excitons, local fields, phonons or spin–orbit coupling", "program": "dft", "known_error": "We have no test on magnets, and in our tests on 54 other crystals with direct gaps over 1.2 eV, it missed the refractive index measured below the gap by 3% on average."}, "notes": ["Spin–orbit coupling, which is left out, splits a partly filled f shell, and may change the gap and this spectrum markedly.", "The onsets share the error of HSE06's gap. We have no test on such magnets, and in our tests on four magnetic dioxides of actinides HSE06 missed the measured gap by 0.3 eV on average.", "The remaining notes are on the crystal's structure and ground state.", "A partly filled 5f shell has several states in r²SCAN, and a calculation can end in one that is up to 0.1 eV per atom above the lowest, with another gap and another ranking of the magnetic orders. An order of the 5f electrons can distort a crystal far more here than it really does: in our tests it strained a cubic one by 3.5%.", "r²SCAN puts the filled 5f levels of plutonium too high and the empty ones too low, so the real gap may be much wider than r²SCAN's, as it was by 1.5 to 2 eV in our tests of three dioxides.", "With spin–orbit coupling a gap in r²SCAN is usually too narrow, so it needn't be nearer the real one than the gap without.", "r²SCAN can choose the wrong magnetic order, or give one to a crystal that really has none."], "caution": "Some of these results are doubtful; see the notes after them.", "structure": {"cell": {"a": 11.022, "b": 6.275, "c": 7.756, "beta": 90.99}, "sites": [["Cs", "2a", 0, 0, 0], ["Cs", "2a", 0.3317, 0, 0.6828], ["Cs", "2a", 0.6651, 0, 0.3418], ["Sr", "2a", 0.662, 0, 0.8459], ["Pu", "2a", 0.338, 0, 0.183], ["Pu", "2a", 0.9974, 0, 0.4974], ["O", "2a", 0.1391, 0, 0.355], ["O", "2a", 0.4866, 0, 0.0322], ["O", "2a", 0.8577, 0, 0.6379], ["O", "4b", 0.0719, 0.2218, 0.6466], ["O", "4b", 0.2626, 0.2196, 0.0396], ["O", "4b", 0.4131, 0.2454, 0.3404]], "relaxed_in": "r²SCAN", "starting_structure": "a calculated one from the Alexandria database"}, "values": {"refractive_index_at_long_wavelengths": 2.12, "electronic_permittivity": 4.51, "refractive_index_at_589_nm": 2.25, "refractive_index_at_589_nm_by_polarisation": {"at 31° from a": 2.15, "at 32° from c": 2.3, "along b": 2.3}, "birefringence_at_long_wavelengths": 0.106, "birefringence_at_589_nm": 0.156, "abbe_number": null, "onset_of_direct_absorption_at_1_per_μm_eV": 2.4, "onset_above_band_gap_eV": 0.04, "onset_of_direct_absorption_at_10_per_μm_eV": 3.54, "direct_absorption_at_589_nm_per_μm": 0, "efficiency_of_an_ideal_solar_cell_0.5_μm_thick_by_direct_absorption_percent": 12.5}, "ground_state": {"method": "r²SCAN", "program": "dft", "energy_above_hull_meV_per_atom": 49, "magnetic_order": "antiferromagnetic"}, "notes_on_the_results": {"notes": ["Every transition is moved up by 1.56 eV, which makes the least direct gap 2.40 eV, as in HSE06. The band gap in HSE06 is 2.36 eV, and without phonons nothing is absorbed between the two.", "The transition across r²SCAN's least direct gap is forbidden or nearly so: its Kane energy 2|p|²/m is under 0.01 eV. No transition at that point up to 3.0 eV higher has a mean Kane energy of 1 eV.", "Some polarisation reaches 1 per μm at 2.40 eV, and at 2.63 eV all of them do, a spread of 0.23 eV. The first polarisation lies along b and the last at 16° from c, 90° apart. In between, the strongest absorption falls back to 1.7 per μm, at 2.52 eV.", "Up to 9 eV, the mean ε₂, smoothed by 0.1 eV, has 5 peaks, of which the lowest in energy and the most prominent are 0.69 at 2.9 eV, 4.1 at 4.0 eV, 4.3 at 6.4 eV and 3.8 at 7.6 eV.", "The mean index rises by 0.1050 from 656 to 486 nm, for an Abbe number of 11.9, which doesn't count, since the crystal absorbs at or near those wavelengths.", "Sunlight (AM1.5G) offers 8.0 mA/cm² above the band gap of 2.36 eV, of which a film 500 nm thick on a mirror, with no reflection at its front, absorbs 6.6. With only the radiative loss of a perfect absorber with that gap, a film's efficiency would be 12.5%. That is as uncertain as the absorption near the edge.", "The shift exceeds the gap that it corrects, so the strength of the absorption near the edge is uncertain. Where that absorption is strong, the index is uncertain too, even at long wavelengths. In a magnet one shift for all transitions is crude, and those within an ion's own shell, which colour many such crystals, are missing. With Pu, spin–orbit coupling could lower the edge by anything from almost nothing to about 1.2 eV, and no value from this spectrum is corrected for that. If p, d or f levels of Pu form a band edge, spin–orbit coupling mixes them, which can brighten a weak or forbidden transition, though not one that parity forbids, and can shrink the spread between polarisations. r²SCAN misplaces the f levels of Pu, so the transitions from or to them are unreliable.", "The remaining notes are on the crystal's structure and ground state.", "The crystal's relaxation began in space group P-3m1 with 15 atoms in the primitive cell, and didn't keep that symmetry.", "The ground state's moments on plutonium are the spins alone, without the orbital moments that spin–orbit coupling brings. The real moments on plutonium, and their order, may be quite different, or they may vanish."]}, "run_times": {"this_property": ["HSE06 single point with band energies, 2 runs (30 atoms, 24 k-points, bands at 4 k-points, spin-polarised): 8.5 to 39 min each on 32 vCPUs.", "PBEsol+U single point, 2 runs (30 atoms, 9 k-points, spin-polarised): 22 to 30 s each on 4 vCPUs (AMD EPYC).", "PBEsol+U search for the lowest filling of the orbitals (30 atoms, 9 k-points, spin-polarised, light settings): 6.8 min on 4 vCPUs (AMD EPYC).", "HSE06 single point (30 atoms, 24 k-points, spin-polarised): 6.8 min on 32 vCPUs (AMD EPYC).", "r²SCAN single point with independent-particle optics, 2 runs (30 atoms, 72 k-points, spin-polarised): 2.4 min (1 k-point for the optics, 99 empty bands) and 55 min (164 empty bands, k·p interpolation between the k-points) on 16 vCPUs.", "Together these used 45 vCPU-hours."]}}